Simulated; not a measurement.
{"formula": "Bi4V2O11", "space_group": "Cm", "property": "point defect", "of": {"defect": "interstitial H"}, "method": {"name": "DD-RSH-CAM supercell at one k-point, with the atoms held where r²SCAN left them after a search in PBEsol, and corrected for its size", "program": "Our DFT code for the hybrid's energies, with VASP 6.6.1 for the search and the defect's orbitals, our DFT code for the band gap and the permittivities, and pydefect 0.10.1 for the correction", "known_error": "This sort of defect wasn't checked systematically, but donors' levels deeper than 0.1 eV were 0.4 eV from measured ones on average, and anion vacancies' 0.2 eV. Those checks against measurement, and any on this hybrid's levels in the notes, took its energies from VASP, and weren't repeated with our DFT code's, which are used here."}, "notes": ["Charges from +1 to −3 were calculated, in a supercell of 68 atoms whose images lie 9.9 Å apart. There, at one mean-value k-point, away from Γ, VASP relaxed 18 defect structures with PBEsol, and then, with r²SCAN, the best at each charge that the defect held. A relaxation stops, often at its first step in the second functional, once it is predicted to gain under 4 meV more in the first or 8 meV in the second, and that gain is counted. One that runs out of steps may have up to 50 meV left. The size correction (after Kumagai and Oba) uses a static permittivity of 29 to 44 by axis.", "The study in r²SCAN has these doubts. A charge more negative than −1 would be unusual for this defect, and isn't counted. Its last electrons may be trapped on the host's atoms beside it. Whether a charge more negative than 0 is stable isn't known, since that turns on an energy that this method can't give. The hybrid ran only on its structures, so a level beside a charge of −2 isn't settled here either.", "Each charge's spin was chosen at a k-point that splits degenerate levels, and in PBEsol unless another came close there, so a higher one may be the true one. Only its likeliest places were calculated, so a lower one may have been missed. Only the nearest neighbours are listed, so longer bonds may be left out.", "The remaining notes are on the crystal's structure and ground state.", "With spin–orbit coupling a gap in r²SCAN is usually too narrow, so it needn't be nearer the real one than the gap without."], "caution": "Some of these results are doubtful; see the notes after them.", "values": {"host_band_gap_eV": 4.43, "stable_charges": [1, 0], "further_charges_may_be_stable": true, "transition_levels": [{"charges": "+1/0", "above_valence_band_eV": 2.43, "below_conduction_band_eV": 2.0}]}, "structure": {"cell": {"a": 5.68, "b": 15.153, "c": 5.63, "beta": 92.21}, "sites": [["Bi", "4b", 0, 0.1612, 0], ["Bi", "4b", 0.0706, 0.3238, 0.4774], ["V", "2a", 0.0725, 0, 0.5125], ["V", "2a", 0.502, 0, 0.9422], ["O", "2a", 0.2795, 0, 0.119], ["O", "2a", 0.3731, 0, 0.6435], ["O", "2a", 0.9185, 0, 0.7546], ["O", "4b", 0.132, 0.3988, -0.0022], ["O", "4b", 0.3007, 0.2471, 0.2246], ["O", "4b", 0.3202, 0.2501, 0.7071], ["O", "4b", 0.4914, 0.4023, 0.3817]], "relaxed_in": "r²SCAN", "starting_structure": "a calculated one from the Alexandria database"}, "ground_state": {"method": "r²SCAN", "program": "our DFT code", "energy_above_hull_meV_per_atom": 17, "magnetic_order": "none"}, "notes_on_the_results": {"notes": ["The perfect crystal gains by a distortion that a defect or a carrier set off in another calculation, so it is probably unstable at 0 K, and these numbers are for the undistorted form.", "VASP then ran DD-RSH-CAM on six of the defect's structures and on the perfect cell, with the atoms held. Those are the states that were stable in r²SCAN or might become so, and the hybrid hasn't tested any other charge. The valence-band top is the perfect cell's highest level, moved by r²SCAN's step from its k-point to the true top, and the gap of 4.4 eV is DD-RSH-CAM's by our DFT code. These values leave out spin–orbit coupling, which narrows the ground state's gap by 0.18 eV. DD-RSH-CAM's share of exact exchange falls from 100% at short range to 18% at long range, which is the inverse of the crystal's electronic permittivity, and is half way between at 0.4 Å. Where a band edge is made of d levels whose shell isn't full, DD-RSH-CAM's gap can be far too wide: by 1 to 3 eV in the monoxides from MnO to NiO (Liu et al., 2020, J. Phys.: Condens. Matter 32, 015502). In our tests it is 0.7 eV too wide in TiO₂, whose shell is empty, and in LiCoO₂, whose cobalt has no moment, it is 6.5 eV where HSE06 gives 4.2. Our DFT code then ran each of VASP's DD-RSH-CAM supercells again, with its own PAW files, starting from VASP's spins, and sought no other spin. The hybrid's energies and forces, the potentials for its size corrections and the perfect cell's levels are all our DFT code's. VASP's runs give only the shapes and heights of the defect's orbitals, which decide whether a state counts, and the atoms' shares of the spin.", "As the Fermi level rises through the gap, the defect's charge seems to go from +1 to 0, then −3. (+1/0) lies 2.43 eV above the valence-band top and 2.00 eV below the conduction-band bottom. (0/−3) isn't settled, and came out 3.55 eV above the valence-band top and 0.88 eV below the conduction-band bottom. It takes more than one electron at once (negative U), and there the charge −1 lies 1.23 eV higher and −2 lies 0.25 eV higher.", "Counting from the valence-band top, the study from r²SCAN's energies, in HSE06's gap of 3.7 eV, has (+1/0) at 2.79 eV; (0/−2) at 3.02 eV; (−2/−3) at 3.10 eV. That puts (+1/0) 0.91 eV, (0/−2) 0.68 eV and (−2/−3) 0.59 eV below HSE06's conduction-band bottom. Not all of that study's levels are settled.", "At a charge of +1, it has 1 O at 1.01 Å. At a charge of 0, with one unpaired electron and 88% of the atoms' spin on one V, it has 1 O at 1.00 Å. At a charge of −3, with two unpaired electrons and 84% of the atoms' spin on two V, it has 1 V at 1.64 Å.", "At a charge of −3, DD-RSH-CAM leaves a force of 2.9 eV/Å, net of any in the perfect cell, on an atom, so that state might gain up to some tenths of an eV by relaxing.", "At a charge of −1 and −3 at least one starting structure didn't settle, or rearranged the whole cell, and is left out.", "The remaining notes are on the crystal's structure and ground state.", "The crystal's relaxation moved far from the starting structure.", "Such an estimate is often off by about 10 meV per atom. The estimate rests on a structure that a learned potential relaxed, and DFT didn't.", "Another structure of this formula, one from the Materials Project in space group P2_1/c, lies 11 meV per atom below the crystal.", "Without spin–orbit coupling, a wide gap in r²SCAN of an oxide of Bi is typically within about 10% of the measured edge of absorption."]}, "run_times": {"this_property": ["Our DFT code, r²SCAN DFPT permittivity and Born charges with their ground state (17 atoms, 75 k-points, further k-points of its own for the field's response): 24 s on 16 vCPUs (AMD EPYC).", "Our DFT code, RPA@r²SCAN dielectric matrix at one q-point with its ground state (17 atoms, 3 k-points, 1,010 empty bands, 150 eV screening cutoff): 28 s on 16 vCPUs (AMD EPYC).", "Our DFT code, DD-RSH-CAM single point (17 atoms, 36 k-points): 90 s on 16 vCPUs (AMD EPYC).", "Our DFT code, DD-RSH-CAM's screened stand-in single point with band energies (17 atoms, 36 k-points, bands at 4 k-points): 2.1 min on 16 vCPUs (AMD EPYC).", "Our DFT code, r²SCAN single point (17 atoms, 36 k-points): 12 s on 4 vCPUs (AMD EPYC).", "Our DFT code, HSE06 single point with band energies (17 atoms, 36 k-points, bands at 4 k-points): 94 s on 16 vCPUs (AMD EPYC).", "Our DFT code, r²SCAN single point with band energies (17 atoms, 90 k-points, bands at 4 k-points): 34 s on 4 vCPUs (AMD EPYC).", "Our DFT code, r²SCAN DFPT Γ-point phonons, permittivity and Born charges with their ground state (17 atoms, 75 k-points, further k-points of its own for the field's response): 86 s on 16 vCPUs (AMD EPYC).", "pydefect, finite-size charge corrections, 35 runs: 2 to 4 s each on 4 vCPUs, summing to 85 s.", "Our DFT code, DD-RSH-CAM single point of a supercell, 7 runs (1 k-point): from 3.3 min (69 atoms) to 12 min (69 atoms, spin-polarised) on 4 vCPUs (Intel Xeon), summing to 63 min.", "Its runs, timed or not, include those on the perfect crystal, and the semilocal search for the defect's structures."]}}